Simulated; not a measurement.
{"formula": "YAg2SbSe4", "space_group": "P2/m", "property": "relaxed structure and formation energy", "method": {"name": "r²SCAN", "program": "dft", "known_error": "On compounds other than oxides and halides in our tests, it missed measured formation enthalpies by 0.06 eV per atom and volumes by 1.6% on average. Its competing phases and elements may have used any of our builds. Put on one zero, their energies agreed within 0.13 meV per atom in nine of ten, but about one magnetic run in fifty ended in another state."}, "notes": ["A learned potential took the relaxation's first steps, and DFT finished it. No distortion of lower symmetry was looked for, except any that an order of spins or orbitals brings, so the crystal may be unstable against one.", "The values with spin–orbit coupling rest on a further run, with no atom moved. All the others leave it out.", "The hull is built from a list of measured and predicted phases of these elements, in the same method. Most of those were relaxed by a learned potential and then loosely by DFT, which in a few left the potential's cell as it was.", "In our tests the cohesive energies of 22 transition metals missed by 0.4 eV per atom on average, and a compound carries its elements' errors in proportion.", "A label such as Ag1 counts that element's sites, in the structure's order.", "Our list of phases has no other structure of this formula, so none was compared.", "r²SCAN puts Cu's and Ag's filled d levels too high, so such a compound's gap is typically 0.6 to 1.1 eV too narrow, and can close."], "caution": "Some of these results are doubtful; see the notes after them.", "structure": {"cell": {"a": 6.921, "b": 4.123, "c": 7.187, "beta": 110.49}, "sites": [["Ag", "1a", 0, 0, 0], ["Ag", "1f", 0, 0.5, 0.5], ["Y", "1e", 0.5, 0.5, 0], ["Sb", "1g", 0.5, 0, 0.5], ["Se", "2m", 0.2535, 0, 0.7499], ["Se", "2n", 0.2481, 0.5, 0.2471]], "relaxed_in": "r²SCAN", "before_relaxation": {"source": "a calculated one from the Alexandria database", "space_group": "P2/m", "cell": {"a": 6.934, "b": 4.158, "c": 7.22, "beta": 110.38}, "sites": [["Ag", "1a", 0, 0, 0], ["Ag", "1f", 0, 0.5, 0.5], ["Y", "1e", 0.5, 0.5, 0], ["Sb", "1g", 0.5, 0, 0.5], ["Se", "2m", 0.2531, 0, 0.7503], ["Se", "2n", 0.2475, 0.5, 0.2483]]}}, "values": {"formation_energy_eV_per_atom": -0.799, "energy_above_hull_meV_per_atom": 39, "cohesive_energy_eV_per_atom": 3.61, "band_gap_eV": 0.16, "gap_is_direct": false, "least_direct_gap_eV": 0.84, "density_g_per_cm3": 6.42, "volume_Å3_per_atom": 24.01, "magnetic_order": "none", "formation_energy_with_spin_orbit_eV_per_atom": -0.793, "band_gap_with_spin_orbit_eV": 0.14, "least_direct_gap_with_spin_orbit_eV": 0.8, "dimensions_of_bonding": 3, "is_polar": false, "nearest_neighbours_Å": {"Ag–Se": 2.87, "Y–Se": 2.87, "Sb–Se": 2.88}, "neighbours": {"Ag1": "6 Se (4 at 2.87 and 2 at 2.92 Å) [AgSe₆ octahedron]", "Ag2": "6 Se (4 at 2.89 and 2 at 2.90 Å) [AgSe₆ octahedron]", "Y": "6 Se (4 at 2.87 and 2 at 2.89 Å) [YSe₆ octahedron]", "Sb": "6 Se (2 at 2.88 and 4 at 2.89 Å) [SbSe₆ octahedron]", "Se1": "2 Y at 2.87 Å, 1 Sb at 2.88 Å and 3 Ag (2 at 2.89 and 1 at 2.92 Å)", "Se2": "3 Ag (2 at 2.87 and 1 at 2.90 Å), 1 Y at 2.89 Å and 2 Sb at 2.89 Å"}, "lowest_mixture_of_other_formulas": [{"formula": "AgSbSe2", "space_group": "C2/c", "share_of_atoms": 0.5, "formation_energy_eV_per_atom": -0.242, "structure_is_by_analogy": true}, {"formula": "YAgSe2", "space_group": "P-42_1m", "share_of_atoms": 0.5, "formation_energy_eV_per_atom": -1.434, "structure_is_by_analogy": true}], "energy_above_that_mixture_meV_per_atom": 39}, "notes_on_the_results": {"notes": ["With a gap as narrow as this crystal's, r²SCAN can put the wrong valley lowest, as it does in Ge.", "Through its 6 Se, Ag1 shares edges with 6 Ag, 4 Y and 2 Sb, and corners with 6 Sb. Through its 6 Se, Ag2 shares edges with 6 Ag, 2 Y and 4 Sb, and corners with 6 Y. Through its 6 Se, Y shares edges with 6 Ag, 2 Y and 4 Sb, and corners with 6 Ag. Through its 6 Se, Sb shares edges with 6 Ag, 4 Y and 2 Sb, and corners with 6 Ag.", "The formation energy is relative to fcc Ag, hcp Y (ferromagnetic in r²SCAN, unlike the real metal; the moments lower that metal by about 40 meV per Y atom), rhombohedral Sb and trigonal Se.", "No moments survive from a start with parallel spins.", "The band gap is indirect, from the zone-boundary point k = (0, 0.5, 0) to the zone-boundary point k = (0.5, 0, 0). The least direct gap lies at the zone-boundary point k = (0, 0, 0.5). Here k is in the reciprocal axes of the conventional cell."]}, "run_times": {"relaxation_and_ground_state": ["The learned potential PET-MAD, first guess at the structure, which DFT may not use (8 atoms): 12 s on 4 vCPUs (AMD EPYC).", "r²SCAN single point, 6 runs (8 atoms): from 5 s (54 k-points, light settings) to 16 s (256 k-points) on 4 vCPUs (AMD EPYC), summing to 67 s.", "r²SCAN relaxation (8 atoms, 96 k-points, 4 steps): 8 s on 16 vCPUs (AMD EPYC).", "r²SCAN single point with band energies (8 atoms, 120 k-points, bands at 212 k-points): 12 s on 16 vCPUs (AMD EPYC).", "r²SCAN single point with band energies, 2 runs (8 atoms, 120 k-points): 9 s (bands at 10 k-points) and 12 s (bands at 58 k-points) on 4 vCPUs (AMD EPYC).", "r²SCAN+SOC single point with band energies (8 atoms, 54 k-points, bands at 11 k-points): 9 s on 16 vCPUs (AMD EPYC).", "Together these used 14 vCPU-minutes."]}}